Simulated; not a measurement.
{"formula": "LaAu5", "space_group": "P6/mmm", "property": "Bader charges", "method": {"name": "r²SCAN, with Bader's analysis of the density", "program": "our DFT code", "known_error": "In our tests on over 100 crystals, our DFT code's and VASP's mean charges of an element differed by 0.01 e in the median, and by about 0.3 e at most, in perchlorates, where our DFT code's match a calculation with all the electrons."}, "notes": ["Sites are numbered by element in the order of the structure's list, and are given only where an element's atoms differ by 0.05 e or more.", "A Bader charge is not an oxidation state: in a salt it's usually smaller, and in an alloy it also counts how the atoms share the space.", "Our own script averages the atoms' charges, and gives any maximum of the density on a bond between two like atoms of a non-metal or metalloid to those atoms.", "Electrons between the atoms, as in an electride, count as an atom's unless the density has a maximum there.", "The values leave out spin–orbit coupling."], "caution": "The crystal's structure or ground state is in some doubt; see the notes after the results.", "structure": {"cell": {"a": 5.561, "c": 4.727}, "sites": [["La", "1a", 0, 0, 0], ["Au", "2c", "1/3", "2/3", 0], ["Au", "3g", 0.5, 0, 0.5]], "relaxed_in": "r²SCAN", "starting_structure": "a calculated one from the Open Quantum Materials Database"}, "values": {"mean_charges_e": {"La": 1.78, "Au": -0.36}, "charges_of_unlike_sites_e": {"Au1": -0.43, "Au2": -0.31}, "mean_basin_volumes_Å3": {"La": 22.4, "Au": 20.8}}, "ground_state": {"method": "r²SCAN", "program": "our DFT code", "energy_above_hull_meV_per_atom": 66, "magnetic_order": "none"}, "notes_on_the_results": {"notes": ["The remaining notes are on the crystal's structure and ground state.", "Another structure of this formula, one from OQMD in space group F-43m, lies 40 meV per atom below the crystal."]}, "run_times": {"this_property": ["Our DFT code, r²SCAN single point with Bader charges (6 atoms, 891 k-points): 16 s on 4 vCPUs (Intel Xeon)."]}}